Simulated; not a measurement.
{"material": "amorphous Ga₀.₆Ti₀.₄O₁.₇ on 4H-SiC", "family": "amorphous insulators on GaN and silicon carbide", "design": {"channel": "4H-SiC", "host": "Ga", "guest": "Ti", "share": 0.4, "nitrogen": 0}, "what": "one periodic stack of amorphous Ga₀.₆Ti₀.₄O₁.₇ and 4H-SiC(0001), with two interfaces", "formula": "Ga24Ti16C120H24O80Si120", "method": "Quenched from the melt with the learned potential PET-MAD, and partly relaxed in r²SCAN with the channel's inner planes held. The barriers use this stack's line-up, HSE06 edges for the channel, and dielectric-dependent PBE0 edges for the vibrating glass. The channel is two mirrored halves, whose backs are capped with hydrogen and face each other across a gap.", "check_against_measurements": {"summary": "Barriers for holes were compared with 18 photoemission values from three groups, mostly of simple oxides on GaN. A change of insulator within one group's values was 0.63 eV off, against 1.03 eV for predicting no change, but among the metal oxides alone it was hardly better than predicting no change. Barriers for electrons failed the same check (1.6 eV off, no better than no change), and oxynitrides, the interface's own dipole and the other properties are unchecked.", "properties": {"barrier for holes": {"bar": "missed, with an error in a change of 0.63 eV, where 0.5 was allowed and predicting no change gives 1.03", "least_change_taken_as_resolved": "0.65 eV"}}, "failed": {"barrier for electrons": "an error in a change of 1.63 eV, against a bar of 0.50 and 1.60 for predicting no change"}}, "known_limit": "Against 12 measured cases on GaN and SiC, ten of this method's conduction edges were within about 0.8 eV, as often high as low. MgO's was about 3 eV too low, and that of an oxide of Al and Ti 1.5 eV too high. So a change in the barrier for electrons between insulators was no better than predicting none.", "caveats": ["By our own rule, a cell is partly crystallised if its cations' strongest Bragg peak is over half a perfect crystal's. Glassy ones have 0.15 to 0.4 of it, and some lie between.", "The hybrid's gaps of these glasses can miss those of real films by about 2 eV either way. Silica's is 9.9 eV against a measured 8.9 (Afanas'ev and Stesmans, 2000), and MgO's barriers on GaN are 2.3 eV for holes and 0.1 for electrons, against a measured 1.2 and 2.8 (Supardan and colleagues, 2019)."], "quench_ps": 14.1, "partly_crystallised": false, "strongest_bragg_peak_of_the_cations": 0.251, "barriers_ev": {"electrons": -0.467, "holes": 2.896}, "r2scan_gap_at_one_k_point_ev": 1.159, "largest_force_left_ev_angstrom": 0.041, "structure_from_learned_potential": {"lattice_angstrom": [[9.228, 5.328, 0.0], [-9.228, 5.328, 0.0], [0.0, 0.0, 45.29]], "sites_fractional": [["Si", 0.9985, 0.5066, 0.6077], ["Si", 0.1641, 0.836, 0.6032], ["Si", 0.004, 0.0068, 0.6053], ["Si", 0.1657, 0.3403, 0.6054], ["Si", 0.332, 0.6735, 0.6048], ["Si", 0.3321, 0.1736, 0.6046], ["Si", 0.4993, 0.5094, 0.6056], ["Si", 0.666, 0.8415, 0.6055], ["Si", 0.4974, 0.0059, 0.6041], ["Si", 0.6627, 0.3371, 0.6055], ["Si", 0.8319, 0.6757, 0.606], ["Si", 0.8281, 0.1683, 0.6066], ["C", 0.1642, 0.6687, 0.591], ["C", 0.3313, 0.0051, 0.5906], ["C", 0.1672, 0.1745, 0.591], ["C", 0.3311, 0.5058, 0.5912], ["C", 0.4994, 0.8396, 0.5908], ["C", 0.4988, 0.3403, 0.5914], ["C", 0.6661, 0.6747, 0.5913], ["C", 0.8344, 0.005, 0.5921], ["C", 0.6649, 0.1711, 0.5911], ["C", 0.8315, 0.5051, 0.5929], ["C", 0.9995, 0.8382, 0.5907], ["C", 0.9961, 0.3371, 0.5931], ["Si", 0.1658, 0.6662, 0.5496], ["Si", 0.3331, 0.0009, 0.5492], ["Si", 0.1668, 0.1682, 0.5496], ["Si", 0.3329, 0.5009, 0.5497], ["Si", 0.5, 0.8342, 0.5494], ["Si", 0.4999, 0.3347, 0.5498], ["Si", 0.6667, 0.6682, 0.5498], ["Si", 0.8334, 0.0007, 0.5501], ["Si", 0.6666, 0.1674, 0.5496], ["Si", 0.8331, 0.5009, 0.5505], ["Si", 0.9995, 0.834, 0.5495], ["Si", 0.999, 0.3339, 0.5505], ["C", 0.1667, 0.5, 0.5357], ["C", 0.3333, 0.8333, 0.5357], ["C", 0.1667, 1.0, 0.5357], ["C", 0.3333, 0.3333, 0.5357], ["C", 0.5, 0.6667, 0.5357], ["C", 0.5, 0.1667, 0.5357], ["C", 0.6667, 0.5, 0.5357], ["C", 0.8333, 0.8333, 0.5357], ["C", 0.6667, 1.0, 0.5357], ["C", 0.8333, 0.3333, 0.5357], ["C", 0.0, 0.6667, 0.5357], ["C", 0.0, 0.1667, 0.5357], ["Si", 0.1667, 0.5, 0.4939], ["Si", 0.3333, 0.8333, 0.4939], ["Si", 0.1667, 1.0, 0.4939], ["Si", 0.3333, 0.3333, 0.4939], ["Si", 0.5, 0.6667, 0.4939], ["Si", 0.5, 0.1667, 0.4939], ["Si", 0.6667, 0.5, 0.4939], ["Si", 0.8333, 0.8333, 0.4939], ["Si", 0.6667, 1.0, 0.4939], ["Si", 0.8333, 0.3333, 0.4939], ["Si", 0.0, 0.6667, 0.4939], ["Si", 0.0, 0.1667, 0.4939], ["C", 0.1667, 0.6667, 0.48], ["C", 0.3333, 0.0, 0.48], ["C", 0.1667, 0.1667, 0.48], ["C", 0.3333, 0.5, 0.48], ["C", 0.5, 0.8333, 0.48], ["C", 0.5, 0.3333, 0.48], ["C", 0.6667, 0.6667, 0.48], ["C", 0.8333, 0.0, 0.48], ["C", 0.6667, 0.1667, 0.48], ["C", 0.8333, 0.5, 0.48], ["C", 0.0, 0.8333, 0.48], ["C", 0.0, 0.3333, 0.48], ["Si", 0.1667, 0.6667, 0.4383], ["Si", 0.3333, 0.0, 0.4383], ["Si", 0.1667, 0.1667, 0.4383], ["Si", 0.3333, 0.5, 0.4383], ["Si", 0.5, 0.8333, 0.4383], ["Si", 0.5, 0.3333, 0.4383], ["Si", 0.6667, 0.6667, 0.4383], ["Si", 0.8333, 0.0, 0.4383], ["Si", 0.6667, 0.1667, 0.4383], ["Si", 0.8333, 0.5, 0.4383], ["Si", 0.0, 0.8333, 0.4383], ["Si", 0.0, 0.3333, 0.4383], ["C", 1.0, 0.5, 0.4245], ["C", 0.1667, 0.8333, 0.4245], ["C", 0.0, 0.0, 0.4245], ["C", 0.1667, 0.3333, 0.4245], ["C", 0.3333, 0.6667, 0.4245], ["C", 0.3333, 0.1667, 0.4245], ["C", 0.5, 0.5, 0.4245], ["C", 0.6667, 0.8333, 0.4245], ["C", 0.5, 1.0, 0.4245], ["C", 0.6667, 0.3333, 0.4245], ["C", 0.8333, 0.6667, 0.4245], ["C", 0.8333, 0.1667, 0.4245], ["Si", 1.0, 0.5, 0.3827], ["Si", 0.1667, 0.8333, 0.3827], ["Si", 0.0, 0.0, 0.3827], ["Si", 0.1667, 0.3333, 0.3827], ["Si", 0.3333, 0.6667, 0.3827], ["Si", 0.3333, 0.1667, 0.3827], ["Si", 0.5, 0.5, 0.3827], ["Si", 0.6667, 0.8333, 0.3827], ["Si", 0.5, 1.0, 0.3827], ["Si", 0.6667, 0.3333, 0.3827], ["Si", 0.8333, 0.6667, 0.3827], ["Si", 0.8333, 0.1667, 0.3827], ["C", 0.1667, 0.6667, 0.3688], ["C", 0.3333, 0.0, 0.3688], ["C", 0.1667, 0.1667, 0.3688], ["C", 0.3333, 0.5, 0.3688], ["C", 0.5, 0.8333, 0.3688], ["C", 0.5, 0.3333, 0.3688], ["C", 0.6667, 0.6667, 0.3688], ["C", 0.8333, 0.0, 0.3688], ["C", 0.6667, 0.1667, 0.3688], ["C", 0.8333, 0.5, 0.3688], ["C", 0.0, 0.8333, 0.3688], ["C", 0.0, 0.3333, 0.3688], ["H", 0.1667, 0.6667, 0.3452], ["H", 0.3333, 0.0, 0.3452], ["H", 0.1667, 0.1667, 0.3452], ["H", 0.3333, 0.5, 0.3452], ["H", 0.5, 0.8333, 0.3452], ["H", 0.5, 0.3333, 0.3452], ["H", 0.6667, 0.6667, 0.3452], ["H", 0.8333, 0.0, 0.3452], ["H", 0.6667, 0.1667, 0.3452], ["H", 0.8333, 0.5, 0.3452], ["H", 0.0, 0.8333, 0.3452], ["H", 0.0, 0.3333, 0.3452], ["Si", 0.0067, 0.5089, 0.9967], ["Si", 0.1674, 0.8344, 0.0031], ["Si", 0.0007, 0.9995, 0.0022], ["Si", 0.169, 0.3332, 0.9987], ["Si", 0.3366, 0.6698, 0.9998], ["Si", 0.3303, 0.1646, 0.9995], ["Si", 0.4997, 0.5028, 0.9988], ["Si", 0.6708, 0.8378, 0.9984], ["Si", 0.5016, 0.0013, 0.9999], ["Si", 0.6674, 0.3318, 0.9975], ["Si", 0.8324, 0.6669, 0.001], ["Si", 0.8343, 0.1672, 0.0002], ["C", 0.1697, 0.6687, 0.0144], ["C", 0.3351, 0.0018, 0.0147], ["C", 0.1666, 0.1673, 0.0143], ["C", 0.3336, 0.5005, 0.0134], ["C", 0.5044, 0.8357, 0.0134], ["C", 0.4999, 0.3341, 0.0121], ["C", 0.6661, 0.6686, 0.0134], ["C", 0.8345, 0.0007, 0.0143], ["C", 0.6678, 0.1679, 0.0137], ["C", 0.8349, 0.5, 0.0123], ["C", 0.9991, 0.8322, 0.0153], ["C", 0.0027, 0.3377, 0.0118], ["Si", 0.167, 0.6663, 0.0557], ["Si", 0.3341, 0.0007, 0.0559], ["Si", 0.1669, 0.1673, 0.0557], ["Si", 0.3333, 0.4998, 0.0551], ["Si", 0.5011, 0.8338, 0.0552], ["Si", 0.5001, 0.3336, 0.0546], ["Si", 0.6661, 0.667, 0.0553], ["Si", 0.833, 0.9998, 0.0557], ["Si", 0.6668, 0.1672, 0.0552], ["Si", 0.8337, 0.4994, 0.0546], ["Si", 0.9995, 0.8329, 0.0564], ["Si", 0.0007, 0.3348, 0.0545], ["C", 0.1667, 0.5, 0.0694], ["C", 0.3333, 0.8333, 0.0694], ["C", 0.1667, 1.0, 0.0694], ["C", 0.3333, 0.3333, 0.0694], ["C", 0.5, 0.6667, 0.0694], ["C", 0.5, 0.1667, 0.0694], ["C", 0.6667, 0.5, 0.0694], ["C", 0.8333, 0.8333, 0.0694], ["C", 0.6667, 1.0, 0.0694], ["C", 0.8333, 0.3333, 0.0694], ["C", 0.0, 0.6667, 0.0694], ["C", 0.0, 0.1667, 0.0694], ["Si", 0.1667, 0.5, 0.1112], ["Si", 0.3333, 0.8333, 0.1112], ["Si", 0.1667, 1.0, 0.1112], ["Si", 0.3333, 0.3333, 0.1112], ["Si", 0.5, 0.6667, 0.1112], ["Si", 0.5, 0.1667, 0.1112], ["Si", 0.6667, 0.5, 0.1112], ["Si", 0.8333, 0.8333, 0.1112], ["Si", 0.6667, 1.0, 0.1112], ["Si", 0.8333, 0.3333, 0.1112], ["Si", 0.0, 0.6667, 0.1112], ["Si", 0.0, 0.1667, 0.1112], ["C", 0.1667, 0.6667, 0.1251], ["C", 0.3333, 0.0, 0.1251], ["C", 0.1667, 0.1667, 0.1251], ["C", 0.3333, 0.5, 0.1251], ["C", 0.5, 0.8333, 0.1251], ["C", 0.5, 0.3333, 0.1251], ["C", 0.6667, 0.6667, 0.1251], ["C", 0.8333, 0.0, 0.1251], ["C", 0.6667, 0.1667, 0.1251], ["C", 0.8333, 0.5, 0.1251], ["C", 0.0, 0.8333, 0.1251], ["C", 0.0, 0.3333, 0.1251], ["Si", 0.1667, 0.6667, 0.1668], ["Si", 0.3333, 0.0, 0.1668], ["Si", 0.1667, 0.1667, 0.1668], ["Si", 0.3333, 0.5, 0.1668], ["Si", 0.5, 0.8333, 0.1668], ["Si", 0.5, 0.3333, 0.1668], ["Si", 0.6667, 0.6667, 0.1668], ["Si", 0.8333, 0.0, 0.1668], ["Si", 0.6667, 0.1667, 0.1668], ["Si", 0.8333, 0.5, 0.1668], ["Si", 0.0, 0.8333, 0.1668], ["Si", 0.0, 0.3333, 0.1668], ["C", 1.0, 0.5, 0.1806], ["C", 0.1667, 0.8333, 0.1806], ["C", 0.0, 0.0, 0.1806], ["C", 0.1667, 0.3333, 0.1806], ["C", 0.3333, 0.6667, 0.1806], ["C", 0.3333, 0.1667, 0.1806], ["C", 0.5, 0.5, 0.1806], ["C", 0.6667, 0.8333, 0.1806], ["C", 0.5, 1.0, 0.1806], ["C", 0.6667, 0.3333, 0.1806], ["C", 0.8333, 0.6667, 0.1806], ["C", 0.8333, 0.1667, 0.1806], ["Si", 1.0, 0.5, 0.2224], ["Si", 0.1667, 0.8333, 0.2224], ["Si", 0.0, 0.0, 0.2224], ["Si", 0.1667, 0.3333, 0.2224], ["Si", 0.3333, 0.6667, 0.2224], ["Si", 0.3333, 0.1667, 0.2224], ["Si", 0.5, 0.5, 0.2224], ["Si", 0.6667, 0.8333, 0.2224], ["Si", 0.5, 1.0, 0.2224], ["Si", 0.6667, 0.3333, 0.2224], ["Si", 0.8333, 0.6667, 0.2224], ["Si", 0.8333, 0.1667, 0.2224], ["C", 0.1667, 0.6667, 0.2363], ["C", 0.3333, 0.0, 0.2363], ["C", 0.1667, 0.1667, 0.2363], ["C", 0.3333, 0.5, 0.2363], ["C", 0.5, 0.8333, 0.2363], ["C", 0.5, 0.3333, 0.2363], ["C", 0.6667, 0.6667, 0.2363], ["C", 0.8333, 0.0, 0.2363], ["C", 0.6667, 0.1667, 0.2363], ["C", 0.8333, 0.5, 0.2363], ["C", 0.0, 0.8333, 0.2363], ["C", 0.0, 0.3333, 0.2363], ["H", 0.1667, 0.6667, 0.2599], ["H", 0.3333, 0.0, 0.2599], ["H", 0.1667, 0.1667, 0.2599], ["H", 0.3333, 0.5, 0.2599], ["H", 0.5, 0.8333, 0.2599], ["H", 0.5, 0.3333, 0.2599], ["H", 0.6667, 0.6667, 0.2599], ["H", 0.8333, 0.0, 0.2599], ["H", 0.6667, 0.1667, 0.2599], ["H", 0.8333, 0.5, 0.2599], ["H", 0.0, 0.8333, 0.2599], ["H", 0.0, 0.3333, 0.2599], ["O", 0.1719, 0.8324, 0.6395], ["Ti", 0.4957, 0.1954, 0.6667], ["O", 0.4289, 0.1099, 0.9124], ["O", 0.7146, 0.6399, 0.8579], ["O", 0.4643, 0.866, 0.7989], ["O", 0.959, 0.1071, 0.9175], ["O", 0.2531, 0.8257, 0.9166], ["O", 0.6384, 0.3173, 0.6414], ["O", 0.6003, 0.1308, 0.6924], ["O", 0.493, 0.001, 0.9641], ["O", 0.4815, 0.8462, 0.6859], ["O", 0.6301, 0.84, 0.8421], ["O", 0.3961, 0.5416, 0.7968], ["Ga", 0.3556, 0.4919, 0.9308], ["O", 0.4352, 0.6953, 0.7432], ["Ti", 0.5934, 0.7046, 0.8732], ["O", 0.2234, 0.7423, 0.7671], ["O", 0.4457, 0.9795, 0.7421], ["Ga", 0.1904, 0.1176, 0.7814], ["O", 0.2056, 0.7217, 0.6955], ["O", 0.3562, 0.1553, 0.8602], ["Ti", 0.0135, 0.8487, 0.9423], ["O", 0.858, 0.4555, 0.8106], ["O", 0.4886, 0.0085, 0.641], ["Ga", 0.8331, 0.7474, 0.6782], ["Ti", 0.7525, 0.5692, 0.8254], ["Ga", 0.0215, 0.5659, 0.6818], ["O", 0.7828, 0.3597, 0.7222], ["O", 0.8365, 0.6916, 0.6411], ["O", 0.1265, 0.9943, 0.917], ["O", 0.8377, 0.8791, 0.7523], ["Ga", 0.9659, 0.1282, 0.8313], ["Ga", 0.859, 0.7598, 0.7751], ["O", 0.7492, 0.1962, 0.7623], ["Ga", 0.4283, 0.2748, 0.8933], ["O", 0.8865, 0.6163, 0.6952], ["O", 0.1894, 0.5949, 0.8139], ["Ti", 0.9348, 0.3132, 0.7364], ["O", 0.9988, 0.1906, 0.7387], ["Ga", 0.9193, 0.0041, 0.7224], ["O", 0.3088, 0.1409, 0.9636], ["Ti", 0.2659, 0.4897, 0.8313], ["O", 0.971, 0.9902, 0.8563], ["Ga", 0.9081, 0.9435, 0.8939], ["O", 0.922, 0.6353, 0.7595], ["O", 0.0428, 0.412, 0.6994], ["Ti", 0.036, 0.5905, 0.7872], ["Ga", 0.6399, 0.2645, 0.9244], ["O", 0.341, 0.2797, 0.798], ["Ti", 0.5048, 0.4577, 0.7812], ["O", 0.2653, 0.0083, 0.8023], ["Ga", 0.43, 0.198, 0.8228], ["O", 0.8249, 0.1469, 0.9648], ["O", 0.0055, 0.9909, 0.9656], ["Ga", 0.3567, 0.9376, 0.7791], ["O", 0.3062, 0.012, 0.6829], ["O", 0.4538, 0.9454, 0.8614], ["O", 0.8618, 0.7738, 0.9153], ["O", 0.027, 0.4475, 0.7651], ["Ga", 0.7564, 0.2561, 0.8021], ["O", 0.0268, 0.5387, 0.9613], ["O", 0.1188, 0.3114, 0.8359], ["O", 0.0205, 0.0156, 0.6406], ["Ti", 0.3153, 0.8563, 0.6649], ["Ga", 0.5107, 0.5925, 0.7219], ["O", 0.1674, 0.3508, 0.642], ["Ga", 0.1516, 0.0456, 0.6696], ["O", 0.5072, 0.2551, 0.7521], ["O", 0.2015, 0.2206, 0.693], ["O", 0.8018, 0.1489, 0.6424], ["O", 0.1543, 0.8635, 0.8592], ["O", 0.4979, 0.5274, 0.6407], ["Ga", 0.3733, 0.8013, 0.7215], ["O", 0.2284, 0.5315, 0.9127], ["O", 0.339, 0.6713, 0.9642], ["Ti", 0.3465, 0.2483, 0.7252], ["O", 0.6844, 0.6392, 0.7959], ["Ga", 0.3371, 0.9918, 0.945], ["O", 0.0279, 0.0341, 0.8038], ["O", 0.4069, 0.5749, 0.8587], ["O", 0.3321, 0.1713, 0.641], ["O", 0.489, 0.3056, 0.6959], ["Ti", 0.1886, 0.3788, 0.6808], ["Ga", 0.1934, 0.6408, 0.9372], ["Ti", 0.7664, 0.0425, 0.9305], ["O", 0.6373, 0.5496, 0.7442], ["O", 0.3415, 0.6927, 0.641], ["Ga", 0.5009, 0.6784, 0.6622], ["O", 0.6677, 0.3292, 0.962], ["Ga", 0.0662, 0.9152, 0.8317], ["O", 0.6539, 0.8508, 0.6422], ["Ti", 0.6074, 0.1827, 0.7345], ["O", 0.206, 0.0844, 0.7433], ["O", 0.9836, 0.9205, 0.6943], ["Ti", 0.5797, 0.967, 0.8321], ["Ti", 0.3107, 0.9512, 0.8819], ["O", 0.5408, 0.6161, 0.9111], ["O", 0.1836, 0.3255, 0.9627], ["O", 0.3609, 0.5344, 0.6911], ["Ga", 0.6785, 0.6825, 0.9411], ["O", 0.7947, 0.1289, 0.8245], ["O", 0.8345, 0.6849, 0.9647], ["Ti", 0.675, 0.0213, 0.6709], ["O", 0.3717, 0.4074, 0.7444], ["O", 0.3, 0.309, 0.9129], ["Ga", 0.3581, 0.6818, 0.7816], ["O", 0.6462, 0.6964, 0.6918], ["O", 0.5628, 0.1402, 0.8125], ["Ga", 0.1479, 0.1702, 0.9369], ["O", 0.5062, 0.5224, 0.9623], ["O", 0.709, 0.8882, 0.898], ["O", 0.0052, 0.5154, 0.6434], ["O", 0.788, 0.0323, 0.6995], ["O", 0.9524, 0.74, 0.8109], ["O", 0.6839, 0.8441, 0.9615], ["O", 0.714, 0.153, 0.9124], ["Ga", 0.79, 0.5321, 0.7295], ["O", 0.6208, 0.3848, 0.8987], ["O", 0.5823, 0.4, 0.8158], ["O", 0.1615, 0.8402, 0.9664]]}, "structure_after_r2scan": {"lattice_angstrom": [[9.228, 5.328, 0.0], [-9.228, 5.328, 0.0], [0.0, 0.0, 45.29]], "sites_fractional": [["Si", 0.9997, 0.5022, 0.6076], ["Si", 0.1651, 0.8321, 0.6032], ["Si", 0.0049, 0.0028, 0.6056], ["Si", 0.1669, 0.3364, 0.6053], ["Si", 0.3328, 0.6696, 0.6045], ["Si", 0.3333, 0.1693, 0.6044], ["Si", 0.5001, 0.5052, 0.6053], ["Si", 0.6673, 0.8369, 0.6052], ["Si", 0.4982, 0.0011, 0.6039], ["Si", 0.6637, 0.3333, 0.6051], ["Si", 0.8331, 0.6706, 0.6058], ["Si", 0.8293, 0.1642, 0.6064], ["C", 0.1648, 0.6654, 0.5911], ["C", 0.3323, 0.0013, 0.5907], ["C", 0.168, 0.1707, 0.5913], ["C", 0.3318, 0.5023, 0.5913], ["C", 0.5005, 0.8358, 0.5909], ["C", 0.4996, 0.3367, 0.5914], ["C", 0.6674, 0.6706, 0.5913], ["C", 0.8355, 0.0016, 0.5922], ["C", 0.6658, 0.1675, 0.5913], ["C", 0.8327, 0.5012, 0.5929], ["C", 0.0003, 0.8348, 0.591], ["C", 0.9973, 0.3334, 0.5932], ["Si", 0.1659, 0.6657, 0.5495], ["Si", 0.3332, 0.0002, 0.5492], ["Si", 0.167, 0.1676, 0.5496], ["Si", 0.3328, 0.5002, 0.5496], ["Si", 0.5002, 0.8336, 0.5493], ["Si", 0.4999, 0.3342, 0.5497], ["Si", 0.6669, 0.6676, 0.5498], ["Si", 0.8338, 0.0001, 0.55], ["Si", 0.6667, 0.1667, 0.5496], ["Si", 0.8333, 0.5001, 0.5503], ["Si", 0.9998, 0.8334, 0.5495], ["Si", 0.9992, 0.3332, 0.5504], ["C", 0.1667, 0.5, 0.5357], ["C", 0.3333, 0.8333, 0.5357], ["C", 0.1667, 1.0, 0.5357], ["C", 0.3333, 0.3333, 0.5357], ["C", 0.5, 0.6667, 0.5357], ["C", 0.5, 0.1667, 0.5357], ["C", 0.6667, 0.5, 0.5357], ["C", 0.8333, 0.8333, 0.5357], ["C", 0.6667, 1.0, 0.5357], ["C", 0.8333, 0.3333, 0.5357], ["C", 0.0, 0.6667, 0.5357], ["C", 0.0, 0.1667, 0.5357], ["Si", 0.1667, 0.5, 0.4939], ["Si", 0.3333, 0.8333, 0.4939], ["Si", 0.1667, 1.0, 0.4939], ["Si", 0.3333, 0.3333, 0.4939], ["Si", 0.5, 0.6667, 0.4939], ["Si", 0.5, 0.1667, 0.4939], ["Si", 0.6667, 0.5, 0.4939], ["Si", 0.8333, 0.8333, 0.4939], ["Si", 0.6667, 1.0, 0.4939], ["Si", 0.8333, 0.3333, 0.4939], ["Si", 0.0, 0.6667, 0.4939], ["Si", 0.0, 0.1667, 0.4939], ["C", 0.1667, 0.6667, 0.48], ["C", 0.3333, 0.0, 0.48], ["C", 0.1667, 0.1667, 0.48], ["C", 0.3333, 0.5, 0.48], ["C", 0.5, 0.8333, 0.48], ["C", 0.5, 0.3333, 0.48], ["C", 0.6667, 0.6667, 0.48], ["C", 0.8333, 0.0, 0.48], ["C", 0.6667, 0.1667, 0.48], ["C", 0.8333, 0.5, 0.48], ["C", 0.0, 0.8333, 0.48], ["C", 0.0, 0.3333, 0.48], ["Si", 0.1667, 0.6667, 0.4383], ["Si", 0.3333, 0.0, 0.4383], ["Si", 0.1667, 0.1667, 0.4383], ["Si", 0.3333, 0.5, 0.4383], ["Si", 0.5, 0.8333, 0.4383], ["Si", 0.5, 0.3333, 0.4383], ["Si", 0.6667, 0.6667, 0.4383], ["Si", 0.8333, 0.0, 0.4383], ["Si", 0.6667, 0.1667, 0.4383], ["Si", 0.8333, 0.5, 0.4383], ["Si", 0.0, 0.8333, 0.4383], ["Si", 0.0, 0.3333, 0.4383], ["C", 1.0, 0.5, 0.4245], ["C", 0.1667, 0.8333, 0.4245], ["C", 0.0, 0.0, 0.4245], ["C", 0.1667, 0.3333, 0.4245], ["C", 0.3333, 0.6667, 0.4245], ["C", 0.3333, 0.1667, 0.4245], ["C", 0.5, 0.5, 0.4245], ["C", 0.6667, 0.8333, 0.4245], ["C", 0.5, 1.0, 0.4245], ["C", 0.6667, 0.3333, 0.4245], ["C", 0.8333, 0.6667, 0.4245], ["C", 0.8333, 0.1667, 0.4245], ["Si", 1.0, 0.5, 0.3827], ["Si", 0.1667, 0.8333, 0.3827], ["Si", 0.0, 0.0, 0.3827], ["Si", 0.1667, 0.3333, 0.3827], ["Si", 0.3333, 0.6667, 0.3827], ["Si", 0.3333, 0.1667, 0.3827], ["Si", 0.5, 0.5, 0.3827], ["Si", 0.6667, 0.8333, 0.3827], ["Si", 0.5, 1.0, 0.3827], ["Si", 0.6667, 0.3333, 0.3827], ["Si", 0.8333, 0.6667, 0.3827], ["Si", 0.8333, 0.1667, 0.3827], ["C", 0.1667, 0.6667, 0.3688], ["C", 0.3333, 0.0, 0.3688], ["C", 0.1667, 0.1667, 0.3688], ["C", 0.3333, 0.5, 0.3688], ["C", 0.5, 0.8333, 0.3688], ["C", 0.5, 0.3333, 0.3688], ["C", 0.6667, 0.6667, 0.3688], ["C", 0.8333, 0.0, 0.3688], ["C", 0.6667, 0.1667, 0.3688], ["C", 0.8333, 0.5, 0.3688], ["C", 0.0, 0.8333, 0.3688], ["C", 0.0, 0.3333, 0.3688], ["H", 0.1667, 0.6667, 0.3452], ["H", 0.3333, 0.0, 0.3452], ["H", 0.1667, 0.1667, 0.3452], ["H", 0.3333, 0.5, 0.3452], ["H", 0.5, 0.8333, 0.3452], ["H", 0.5, 0.3333, 0.3452], ["H", 0.6667, 0.6667, 0.3452], ["H", 0.8333, 0.0, 0.3452], ["H", 0.6667, 0.1667, 0.3452], ["H", 0.8333, 0.5, 0.3452], ["H", 0.0, 0.8333, 0.3452], ["H", 0.0, 0.3333, 0.3452], ["Si", 0.0053, 0.5045, 0.9969], ["Si", 0.1661, 0.8302, 0.0032], ["Si", 0.9991, 0.9968, 0.0026], ["Si", 0.1688, 0.3299, 0.9986], ["Si", 0.3351, 0.6664, 0.9999], ["Si", 0.3287, 0.16, 0.9993], ["Si", 0.498, 0.4986, 0.9992], ["Si", 0.6687, 0.8338, 0.9988], ["Si", 0.5003, 0.998, 0.0001], ["Si", 0.6662, 0.3286, 0.9977], ["Si", 0.8303, 0.6625, 0.0019], ["Si", 0.8327, 0.1636, 0.0002], ["C", 0.1682, 0.6652, 0.0144], ["C", 0.3336, 0.9983, 0.0145], ["C", 0.166, 0.1644, 0.0142], ["C", 0.3324, 0.4975, 0.0134], ["C", 0.5028, 0.8327, 0.0133], ["C", 0.4983, 0.3302, 0.0118], ["C", 0.6645, 0.6651, 0.0136], ["C", 0.833, 0.9976, 0.0143], ["C", 0.6667, 0.1651, 0.0136], ["C", 0.8337, 0.4964, 0.0124], ["C", 0.9982, 0.8295, 0.0153], ["C", 0.0017, 0.3339, 0.0115], ["Si", 0.1667, 0.6658, 0.0557], ["Si", 0.3338, 0.0, 0.0559], ["Si", 0.1668, 0.1668, 0.0557], ["Si", 0.3329, 0.4993, 0.0552], ["Si", 0.5009, 0.8333, 0.0552], ["Si", 0.4996, 0.3326, 0.0546], ["Si", 0.6656, 0.6664, 0.0555], ["Si", 0.8326, 0.9993, 0.0558], ["Si", 0.6666, 0.1666, 0.0552], ["Si", 0.8335, 0.4986, 0.0548], ["Si", 0.9995, 0.8324, 0.0565], ["Si", 0.0005, 0.334, 0.0545], ["C", 0.1667, 0.5, 0.0694], ["C", 0.3333, 0.8333, 0.0694], ["C", 0.1667, 1.0, 0.0694], ["C", 0.3333, 0.3333, 0.0694], ["C", 0.5, 0.6667, 0.0694], ["C", 0.5, 0.1667, 0.0694], ["C", 0.6667, 0.5, 0.0694], ["C", 0.8333, 0.8333, 0.0694], ["C", 0.6667, 1.0, 0.0694], ["C", 0.8333, 0.3333, 0.0694], ["C", 0.0, 0.6667, 0.0694], ["C", 0.0, 0.1667, 0.0694], ["Si", 0.1667, 0.5, 0.1112], ["Si", 0.3333, 0.8333, 0.1112], ["Si", 0.1667, 1.0, 0.1112], ["Si", 0.3333, 0.3333, 0.1112], ["Si", 0.5, 0.6667, 0.1112], ["Si", 0.5, 0.1667, 0.1112], ["Si", 0.6667, 0.5, 0.1112], ["Si", 0.8333, 0.8333, 0.1112], ["Si", 0.6667, 1.0, 0.1112], ["Si", 0.8333, 0.3333, 0.1112], ["Si", 0.0, 0.6667, 0.1112], ["Si", 0.0, 0.1667, 0.1112], ["C", 0.1667, 0.6667, 0.1251], ["C", 0.3333, 0.0, 0.1251], ["C", 0.1667, 0.1667, 0.1251], ["C", 0.3333, 0.5, 0.1251], ["C", 0.5, 0.8333, 0.1251], ["C", 0.5, 0.3333, 0.1251], ["C", 0.6667, 0.6667, 0.1251], ["C", 0.8333, 0.0, 0.1251], ["C", 0.6667, 0.1667, 0.1251], ["C", 0.8333, 0.5, 0.1251], ["C", 0.0, 0.8333, 0.1251], ["C", 0.0, 0.3333, 0.1251], ["Si", 0.1667, 0.6667, 0.1668], ["Si", 0.3333, 0.0, 0.1668], ["Si", 0.1667, 0.1667, 0.1668], ["Si", 0.3333, 0.5, 0.1668], ["Si", 0.5, 0.8333, 0.1668], ["Si", 0.5, 0.3333, 0.1668], ["Si", 0.6667, 0.6667, 0.1668], ["Si", 0.8333, 0.0, 0.1668], ["Si", 0.6667, 0.1667, 0.1668], ["Si", 0.8333, 0.5, 0.1668], ["Si", 0.0, 0.8333, 0.1668], ["Si", 0.0, 0.3333, 0.1668], ["C", 1.0, 0.5, 0.1806], ["C", 0.1667, 0.8333, 0.1806], ["C", 0.0, 0.0, 0.1806], ["C", 0.1667, 0.3333, 0.1806], ["C", 0.3333, 0.6667, 0.1806], ["C", 0.3333, 0.1667, 0.1806], ["C", 0.5, 0.5, 0.1806], ["C", 0.6667, 0.8333, 0.1806], ["C", 0.5, 1.0, 0.1806], ["C", 0.6667, 0.3333, 0.1806], ["C", 0.8333, 0.6667, 0.1806], ["C", 0.8333, 0.1667, 0.1806], ["Si", 1.0, 0.5, 0.2224], ["Si", 0.1667, 0.8333, 0.2224], ["Si", 0.0, 0.0, 0.2224], ["Si", 0.1667, 0.3333, 0.2224], ["Si", 0.3333, 0.6667, 0.2224], ["Si", 0.3333, 0.1667, 0.2224], ["Si", 0.5, 0.5, 0.2224], ["Si", 0.6667, 0.8333, 0.2224], ["Si", 0.5, 1.0, 0.2224], ["Si", 0.6667, 0.3333, 0.2224], ["Si", 0.8333, 0.6667, 0.2224], ["Si", 0.8333, 0.1667, 0.2224], ["C", 0.1667, 0.6667, 0.2363], ["C", 0.3333, 0.0, 0.2363], ["C", 0.1667, 0.1667, 0.2363], ["C", 0.3333, 0.5, 0.2363], ["C", 0.5, 0.8333, 0.2363], ["C", 0.5, 0.3333, 0.2363], ["C", 0.6667, 0.6667, 0.2363], ["C", 0.8333, 0.0, 0.2363], ["C", 0.6667, 0.1667, 0.2363], ["C", 0.8333, 0.5, 0.2363], ["C", 0.0, 0.8333, 0.2363], ["C", 0.0, 0.3333, 0.2363], ["H", 0.1667, 0.6667, 0.2599], ["H", 0.3333, 0.0, 0.2599], ["H", 0.1667, 0.1667, 0.2599], ["H", 0.3333, 0.5, 0.2599], ["H", 0.5, 0.8333, 0.2599], ["H", 0.5, 0.3333, 0.2599], ["H", 0.6667, 0.6667, 0.2599], ["H", 0.8333, 0.0, 0.2599], ["H", 0.6667, 0.1667, 0.2599], ["H", 0.8333, 0.5, 0.2599], ["H", 0.0, 0.8333, 0.2599], ["H", 0.0, 0.3333, 0.2599], ["O", 0.176, 0.8282, 0.6398], ["Ti", 0.4977, 0.1857, 0.6655], ["O", 0.4212, 0.0903, 0.9117], ["O", 0.7134, 0.6171, 0.8584], ["O", 0.4725, 0.8399, 0.7992], ["O", 0.9572, 0.0988, 0.9177], ["O", 0.259, 0.8117, 0.9164], ["O", 0.6401, 0.31, 0.6412], ["O", 0.6014, 0.1148, 0.6918], ["O", 0.4919, 0.9977, 0.9641], ["O", 0.489, 0.8296, 0.6851], ["O", 0.6433, 0.8217, 0.8411], ["O", 0.3818, 0.5107, 0.7979], ["Ga", 0.3518, 0.4733, 0.9309], ["O", 0.4535, 0.6732, 0.742], ["Ti", 0.5984, 0.6926, 0.8741], ["O", 0.2312, 0.7028, 0.7688], ["O", 0.4517, 0.944, 0.7419], ["Ga", 0.195, 0.0827, 0.7807], ["O", 0.2133, 0.706, 0.6954], ["O", 0.3597, 0.132, 0.8593], ["Ti", 0.0028, 0.8351, 0.9445], ["O", 0.8557, 0.4278, 0.8109], ["O", 0.4899, 0.9994, 0.6412], ["Ga", 0.8372, 0.7235, 0.6787], ["Ti", 0.7502, 0.5452, 0.8266], ["Ga", 0.0293, 0.5471, 0.6821], ["O", 0.7915, 0.3322, 0.7229], ["O", 0.8388, 0.6799, 0.6411], ["O", 0.112, 0.9743, 0.917], ["O", 0.8482, 0.8589, 0.7534], ["Ga", 0.9757, 0.1085, 0.8317], ["Ga", 0.8505, 0.7227, 0.7743], ["O", 0.7574, 0.1677, 0.7628], ["Ga", 0.4226, 0.2527, 0.8924], ["O", 0.8923, 0.5942, 0.6959], ["O", 0.1676, 0.5682, 0.8197], ["Ti", 0.9416, 0.2898, 0.7376], ["O", 0.0034, 0.1655, 0.7385], ["Ga", 0.9182, 0.9789, 0.7223], ["O", 0.3039, 0.1306, 0.9631], ["Ti", 0.2602, 0.4762, 0.834], ["O", 0.9663, 0.9659, 0.8572], ["Ga", 0.9109, 0.9324, 0.8955], ["O", 0.9268, 0.6076, 0.7606], ["O", 0.0521, 0.3964, 0.7005], ["Ti", 0.0364, 0.5581, 0.7899], ["Ga", 0.6363, 0.2506, 0.9253], ["O", 0.3486, 0.2503, 0.7957], ["Ti", 0.4998, 0.4339, 0.7825], ["O", 0.2777, 0.9826, 0.8007], ["Ga", 0.4349, 0.1702, 0.822], ["O", 0.8225, 0.1416, 0.9646], ["O", 0.0033, 0.9874, 0.9659], ["Ga", 0.3587, 0.9017, 0.7784], ["O", 0.3092, 0.0017, 0.6835], ["O", 0.4592, 0.9189, 0.8615], ["O", 0.8532, 0.759, 0.9162], ["O", 0.0309, 0.4154, 0.7681], ["Ga", 0.7639, 0.2302, 0.8022], ["O", 0.0254, 0.5318, 0.9612], ["O", 0.131, 0.2892, 0.8374], ["O", 0.0222, 0.0096, 0.6411], ["Ti", 0.3184, 0.8449, 0.6644], ["Ga", 0.5199, 0.5611, 0.7205], ["O", 0.1701, 0.3428, 0.6422], ["Ga", 0.1519, 0.0281, 0.6693], ["O", 0.5094, 0.2169, 0.7483], ["O", 0.2034, 0.2023, 0.693], ["O", 0.8042, 0.1412, 0.6426], ["O", 0.159, 0.8436, 0.8589], ["O", 0.4988, 0.5194, 0.6406], ["Ga", 0.382, 0.7711, 0.7199], ["O", 0.2269, 0.5166, 0.9128], ["O", 0.3377, 0.6675, 0.9643], ["Ti", 0.3518, 0.2212, 0.7242], ["O", 0.678, 0.6128, 0.7966], ["Ga", 0.3325, 0.9778, 0.945], ["O", 0.0418, 0.0142, 0.8054], ["O", 0.4116, 0.5682, 0.8588], ["O", 0.3352, 0.1622, 0.641], ["O", 0.4912, 0.2986, 0.6943], ["Ti", 0.1945, 0.3621, 0.6809], ["Ga", 0.1919, 0.6264, 0.9374], ["Ti", 0.7658, 0.0334, 0.9312], ["O", 0.6473, 0.526, 0.7447], ["O", 0.3423, 0.6866, 0.641], ["Ga", 0.5051, 0.6688, 0.6623], ["O", 0.6667, 0.3249, 0.962], ["Ga", 0.0548, 0.8844, 0.8336], ["O", 0.6564, 0.843, 0.6422], ["Ti", 0.6136, 0.1463, 0.7336], ["O", 0.2084, 0.0583, 0.7422], ["O", 0.9853, 0.8988, 0.6942], ["Ti", 0.5874, 0.9449, 0.8323], ["Ti", 0.3166, 0.9296, 0.8815], ["O", 0.5372, 0.6016, 0.9111], ["O", 0.1869, 0.3196, 0.9624], ["O", 0.3665, 0.5188, 0.6913], ["Ga", 0.6728, 0.6731, 0.9417], ["O", 0.805, 0.1075, 0.8249], ["O", 0.8303, 0.6776, 0.9655], ["Ti", 0.6813, 0.009, 0.6701], ["O", 0.3813, 0.3825, 0.7442], ["O", 0.2975, 0.2912, 0.9125], ["Ga", 0.381, 0.6627, 0.7796], ["O", 0.652, 0.6769, 0.6916], ["O", 0.5727, 0.1179, 0.8136], ["Ga", 0.1474, 0.1569, 0.9379], ["O", 0.5045, 0.5161, 0.9626], ["O", 0.7083, 0.8755, 0.8974], ["O", 0.0078, 0.5064, 0.6434], ["O", 0.7889, 0.0145, 0.7], ["O", 0.9442, 0.713, 0.8121], ["O", 0.6826, 0.8383, 0.9615], ["O", 0.7067, 0.1372, 0.9123], ["Ga", 0.7977, 0.5033, 0.7301], ["O", 0.6148, 0.3645, 0.8984], ["O", 0.5801, 0.3763, 0.8161], ["O", 0.1588, 0.833, 0.9661]]}, "definitions": "The barrier for holes is the channel's valence edge less the insulator's, and that for electrons is the insulator's conduction edge less the channel's. By our own rule, the glass's valence edge passes over one filled level for every 20 anions, which in oxides usually puts it 0.2 to 0.7 eV under the highest, and with nitrogen can put it further. Its conduction edge passes over up to as many empty levels that are spread over fewer than ten atoms.", "run_times": ["r²SCAN and HSE06 on the channel's crystal (8 atoms): 8 s on 16 vCPUs (Intel Xeon).", "melt, quench and vibrations of the glass with PET-MAD, 6 runs (116 atoms): 2,229 to 3,043 s each on 4 vCPUs (AMD EPYC).", "r²SCAN relaxation of the glass in the DFT code, 6 runs (116 atoms): 221 to 448 s each on 16 vCPUs (AMD EPYC).", "levels of the glass in the DFT code, once with HSE06 and twice with dielectric-dependent PBE0, 6 runs (116 atoms): 527 to 951 s each on 16 vCPUs (AMD EPYC, Intel Xeon).", "melt and quench of the insulator on the channel with PET-MAD, 10 runs (288 atoms): 1,259 to 1,752 s each on 16 vCPUs (AMD EPYC).", "r²SCAN relaxation of the stack in the DFT code, 10 runs (384 atoms): 227 to 689 s each on 16 vCPUs (AMD EPYC, Intel Xeon)."]}